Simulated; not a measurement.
{"film": "amorphous In–Ga–Zn oxide (In:Ga:Zn = 2:3:1)", "defect": "one H in an oxygen vacancy", "method": "Plane-wave PAW DFT in VASP 6.6.1, with the potentials In_d, Ga_d_GW, Zn, O and H, at 450 eV, in a periodic amorphous cell of about 72 metal atoms, made self-consistent at the one k-point (¼, ¼, ¼). Each run begins with a rough one in PBEsol, which in a charged cell gives a BRMIX warning, as it starts from neutral atoms. Every run is a single point at a structure that r²SCAN relaxed in our DFT code, in a cell that a learned potential had quenched. A defect's structure is a minimum from a search about one site. It needn't be the lowest there, nor its charge the stable one. The cell has one defect for about 100 O, and a uniform background cancels any charge. Its O are matched to the perfect film's by the least movement, which also names any vacant site, and a distance from the defect is from the nearest of that site and its H. r²SCAN and LAK are meta-GGAs, and HSE06 is a screened hybrid. A quadrupole coupling, as NMR sees it, is C_Q = eQV_zz/h, where V_zz is the largest principal value in size of the electric field gradient at the nucleus, with the atoms at rest and no spin. η is that tensor's asymmetry, from 0 to 1, and near 1 the sign of C_Q means little. Q is 2.85783 for ²H, −25.58 for ¹⁷O, 772 for ¹¹⁵In, 107 for ⁷¹Ga and 122 for ⁶⁷Zn, in mb (Pyykkö, Mol. Phys. 116, 1328, 2018), the last good to 8%. The cores are frozen, so their polarisation is left out. The atoms described are any H, any hydroxyl's O, the nearest metal to any H on metal and, where electrons are trapped, the nearby metal or pair of metals whose spheres gain most s electrons in r²SCAN. Beside an H, those must also match the metals that hold the electrons in our DFT code. If that leaves no O or no metal, the most changed one is added, which is that within 4 Å whose 1s level the defect moves most, up or down. In, Ga and Zn count as bonded to O within 2.65, 2.35 and 2.5 Å, and to H within 2.45, 2.2 and 2.25, and H to O within 1.3.", "film's_making": "The film is modelled by 8 cubic, periodic and stoichiometric cells of 174 atoms, with no surface and no hydrogen of their own. A learned potential cooled each from a melt, at 10 K/ps from 1,900 to 700 K, at no pressure. r²SCAN relaxed the cells to zero pressure, though a cube keeps a shear stress of about 1 GPa, and aged them: it put a vacancy (neutral, and +2) or a proton at each O, or a hydride beside each metal atom, relaxed, undid that and relaxed again, and kept any form that was over 0.04 eV lower with no O–O or metal–metal bond. A wider search can still find lower ones. A sputtered or ALD film isn't made so, and its structure may differ.", "known_errors": "Against PySCF's r²SCAN with all electrons in 11 small molecules, the gradients at In, Ga and Zn were on average 10 to 12% too small with the usual potentials, and 2 to 4% with semicore ones, which free the next s and p shells. With either they were about 4% too small at O, and 3% too large at H. In four cells of amorphous InGaZnO₄, semicore potentials raised In's by 10%, Ga's by 9% and Zn's by 4%. No value here is corrected for that. In five defects' cells with the usual potentials, a cutoff of 600 eV or four k-points moved an element's in r²SCAN by under 1% on average. No larger cell was tried, and no second code has repeated a film.", "lab_check": "Against seven measured couplings of Zn, Ga and O in crystalline oxides and hydroxides, r²SCAN's median miss was 20%, which misses our bar of 15%, LAK's 20% and HSE06's 18%. r²SCAN's were 20 to 26% too small at three Ga, 43% at the one Zn, and up to 17% too large at three O. With semicore potentials, which we tried afterwards, its median miss was 18%. We found none at In or H, or in a film.", "series": "Quadrupole couplings: single H atoms in oxygen vacancies in amorphous In–Ga–Zn oxide (In:Ga:Zn = 2:3:1)", "cell": {"name": "cell 1, site 82, from a later search", "atoms_with_no_defect": "In24 Ga36 Zn12 O102", "side_Å": 13.03, "film's_density_g/cm³": 5.81}, "charge": "−1", "hydrogen_is": "H on metal", "metals_about_the_vacant_site_in_the_perfect_film": "In2GaZn", "atoms_within_4_Å_of_the_defect_or_described_below,_by_their_numbers_in_this_cell,_xyz_in_Å": "the vacant site: -1.57 -0.06 1.89; H 173: 0.00 0.00 0.00; In 14: -3.07 -0.48 2.17; Ga 30: -0.73 0.23 3.33; Zn 63: 0.03 -1.50 1.04; In 23: -1.51 1.37 -0.24; O 108: -2.99 -0.03 0.07; O 101: 0.77 -0.22 2.34; O 136: -0.90 0.77 -2.22; In 10: 1.12 1.08 -2.09; O 83: -0.73 -2.63 -0.37; In 12: 2.42 0.47 1.25; O 89: -0.27 2.74 0.70; O 102: -2.79 -2.63 1.65; O 93: 1.88 -1.04 -2.03; O 96: -2.99 2.54 1.61; O 86: 2.48 1.56 -0.57; O 88: -0.64 1.99 3.90; O 123: -3.42 -0.14 4.50; O 90: -0.41 -0.92 4.85; O 157: 2.74 -1.58 1.02; In 9: 0.83 -2.81 -1.74; In 1: -1.33 3.39 2.49; O 167: -5.17 0.28 2.15; O 105: 0.47 -3.18 2.14; Ga 32: -2.43 -3.38 -0.12", "about_this_form": ["Its H is bonded as at charge +1, and metals nearby trap the two further electrons. Except in Ga-rich films with no In, such forms nearly always lie over their site's form at +1 in HSE06, even with the Fermi level at the conduction edge."], "nuclei": [{"nucleus": "²H of atom 173", "is": "an H on metal", "neighbours_(and_how_many_O_each_metal_has)": "Zn at 1.82 Å (3 O), In at 2.05 Å (5 O); nearest O at 2.47 and 2.51 Å", "C_Q_MHz": {"r²SCAN": 0.033, "LAK": 0.035, "HSE06": 0.036}, "η": {"r²SCAN": 0.54, "LAK": 0.54, "HSE06": 0.56}}, {"nucleus": "¹⁷O of atom 136", "is": "the most changed O within 4 Å", "neighbours_(and_how_many_O_each_metal_has)": "Ga at 1.93 Å (5 O), In at 2.05 Å (5 O), In at 2.15 Å (5 O)", "from_the_defect_Å": 2.51, "in_the_perfect_film": "Ga at 1.87 Å (4 O), In at 2.07 Å (5 O), In at 2.20 Å (6 O)", "moved_from_there_Å": 0.58, "in_the_perfect_film_in_r²SCAN": {"C_Q_MHz": 5.31, "η": 0.29}, "C_Q_MHz": {"r²SCAN": 5.5, "LAK": 5.14, "HSE06": 5.77}, "η": {"r²SCAN": 0.2, "LAK": 0.21, "HSE06": 0.2}}, {"nucleus": "⁶⁷Zn of atom 63", "is": "the nearest metal to an H on metal", "neighbours": "O at 1.96, 1.97 and 2.06 Å; H at 1.82 Å; nearest metal Ga at 2.97 Å", "from_the_defect_Å": 1.82, "in_the_perfect_film": "O at 1.94, 2.02, 2.02 and 2.05 Å; nearest metal Ga at 2.79 Å", "moved_from_there_Å": 0.46, "in_the_perfect_film_in_r²SCAN": {"C_Q_MHz": 30.3, "η": 0.52}, "C_Q_MHz": {"r²SCAN": 48.7, "LAK": 49.7, "HSE06": 49.1}, "η": {"r²SCAN": 0.39, "LAK": 0.38, "HSE06": 0.43}}, {"nucleus": "¹¹⁵In of atom 14", "is": "a metal with a share of the trapped electrons", "neighbours": "O at 2.15, 2.23, 2.23 and 2.38 Å; nearest metal Ga at 2.70 Å", "from_the_defect_Å": 1.59, "in_the_perfect_film": "O at 2.10, 2.11, 2.17, 2.18, 2.22 and 2.49 Å; nearest metal Ga at 2.99 Å", "moved_from_there_Å": 0.54, "s_electrons_gained_in_r²SCAN": 0.14, "in_the_perfect_film_in_r²SCAN": {"C_Q_MHz": -183, "η": 0.5}, "C_Q_MHz": {"r²SCAN": -237, "LAK": -250, "HSE06": -253}, "η": {"r²SCAN": 0.67, "LAK": 0.63, "HSE06": 0.65}}, {"nucleus": "⁷¹Ga of atom 30", "is": "a metal with a share of the trapped electrons", "neighbours": "O at 1.85, 1.85 and 1.94 Å; nearest metal In at 2.70 Å", "from_the_defect_Å": 1.68, "in_the_perfect_film": "O at 1.80, 1.84, 1.86 and 1.90 Å; nearest metal Zn at 2.79 Å", "moved_from_there_Å": 0.42, "s_electrons_gained_in_r²SCAN": 0.07, "in_the_perfect_film_in_r²SCAN": {"C_Q_MHz": -19.4, "η": 0.55}, "C_Q_MHz": {"r²SCAN": 12.8, "LAK": 14.0, "HSE06": 13.3}, "η": {"r²SCAN": 0.11, "LAK": 0.29, "HSE06": 0.11}}], "other_atoms_within_4_Å": {"columns": "the atom (and its neighbours), its distance from the defect in Å, C_Q in MHz in the perfect film in r²SCAN, the same here in r²SCAN, LAK and HSE06, and η here in r²SCAN", "rows": ["In 23 (5 O and 1 H, was 6 O) 2.05 -273 -243 -243 -258 0.38", "O 108 (In2Ga) 2.31 4.12 5.07 4.72 5.31 0.53", "O 101 (InGaZn) 2.38 5.23 5.01 4.78 5.23 0.71", "In 10 (5 O) 2.60 -127 -208 -208 -220 0.58", "O 83 (InGaZn) 2.75 5.26 5.08 4.76 5.27 0.81", "In 12 (5 O) 2.76 260 270 269 283 0.80", "O 89 (In3) 2.85 -4.41 -4.50 -4.19 -4.73 0.90", "O 102 (InGa2) 2.86 4.21 4.76 4.43 4.99 0.46", "O 93 (In2Ga) 2.96 4.92 4.96 4.60 5.20 0.67", "O 96 (In4) 2.98 -2.35 -2.28 -2.06 -2.47 0.21", "O 86 (In2Ga) 2.99 6.13 6.25 5.76 6.52 0.30", "O 88 (InGaZn) 3.01 5.14 5.37 4.98 5.60 0.42", "O 123 (In3Zn) 3.20 2.54 2.72 2.57 2.92 0.36", "O 90 (InGa2) 3.29 5.04 4.79 4.43 5.04 0.65", "O 157 (In3) 3.32 5.57 4.72 4.36 4.97 0.39", "In 9 (4 O) 3.41 -193 201 196 211 0.92", "In 1 (6 O) 3.50 96 -86 -85 -91 0.33", "O 167 (In2Ga) 3.63 5.65 5.61 5.30 5.83 0.46", "O 105 (In2Zn2) 3.74 -1.96 -1.94 -1.81 -2.07 0.17", "Ga 32 (5 O) 3.99 -9.3 -12.3 12.6 -12.7 0.98"]}, "run_times": ["r²SCAN ground state, with core levels and field gradients, in VASP, 2 runs (174 atoms): 530 to 632 s each on 16 vCPUs (AMD EPYC, Intel Xeon).", "LAK ground state, with core levels and field gradients, in VASP (174 atoms): 915 s on 16 vCPUs (AMD EPYC).", "HSE06 ground state, with core levels and field gradients, in VASP (174 atoms): 2,946 s on 16 vCPUs (AMD EPYC)."]}